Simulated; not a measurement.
{"formula": "TaFeCoAl", "space_group": "F-43m", "property": "orbital make-up of the electronic states", "method": {"name": "r²SCAN, with Löwdin's projections of the states", "program": "our DFT code", "known_error": "In our tests on 61 crystals, our DFT code and VASP agreed within 0.05 eV on a centre and 1 point on a share nine times in ten, but another choice of orbitals often changes a share by 10 to 60% of itself, and typically moves a centre by 0.1 eV, or by 0.3 for an early metal's d and 0.7 for a metal's p."}, "notes": ["Our DFT code projects the states on free atoms' orbitals, made orthogonal by Löwdin's method, and our own script averages over energy, so counts and shares are approximate.", "A shell's centre is the mean energy of the middle 80% of its filled states, over all its element's atoms, and its marks are the means around their 10% and 90% points. Its count includes its share of the bonds, so a formally empty shell has one too.", "Energies are from the Fermi level, and states are counted down to −12 eV, or −17 for Ta 5d and Al 3p. A shell may have gaps between its marks, so its centre is a mean and needn't be a level. Weight in a distant band can pull a mark far out, and the centre too.", "Densities of states are of both spins, and are converged to about 5%, except beside narrow peaks and in dips. Those at the Fermi level are averaged over about 0.1 eV, so beside a steep edge they take in its tail.", "The rest of the states lies in shells that aren't named, such as most elements' outer s, or in no orbital, as between the atoms. Most metals' empty p shells aren't projected on, so their neighbours' counts and shares take in part of that weight.", "These states are calculated without spin–orbit coupling, which would split Ta 5d.", "The remaining notes are on the crystal's structure and ground state.", "r²SCAN puts the magnetic metals Cr, Fe and Co too low in energy beside many of their compounds, so one that has been made can seem unstable, most of all where that element is among its competing phases.", "r²SCAN can give a metal moments that are too large, or that the real one lacks, and can choose the wrong order."], "caution": "The crystal's structure or ground state is in some doubt; see the notes after the results.", "values": {"filled_shells": {"Ta 5d": {"electrons_per_atom": 4.1, "centre_eV": -3.16, "lower_mark_eV": -5.7, "upper_mark_eV": -1.4}, "Fe 3d": {"electrons_per_atom": 7.0, "centre_eV": -1.98, "lower_mark_eV": -4.0, "upper_mark_eV": -0.9}, "Co 3d": {"electrons_per_atom": 7.8, "centre_eV": -2.61, "lower_mark_eV": -4.3, "upper_mark_eV": -1.2}, "Al 3p": {"electrons_per_atom": 2.6, "centre_eV": -3.76, "lower_mark_eV": -6.5, "upper_mark_eV": -1.3}}, "states_at_the_fermi_level_per_eV_per_atom": 0.26, "mean_states_per_eV_per_atom_in_ranges_from_the_fermi_level": {"−1.5 to 0 eV": 0.91, "−0.3 to 0 eV": 0.26, "0 to 0.3 eV": 0.29, "0 to 1.5 eV": 0.57}, "shares_at_the_fermi_level_percent": {"Fe 3d": 29, "Co 3d": 27, "Ta 5d": 21, "Al 3p": 13, "the rest": 10}, "states_at_the_fermi_level_per_eV_per_atom_of_its_element": {"Ta 5d": 0.22, "Fe 3d": 0.3, "Co 3d": 0.28, "Al 3p": 0.14}}, "structure": {"cell": {"a": 5.928}, "sites": [["Ta", "4a", 0, 0, 0], ["Fe", "4c", 0.25, 0.25, 0.25], ["Co", "4d", 0.75, 0.75, 0.75], ["Al", "4b", 0.5, 0.5, 0.5]], "relaxed_in": "r²SCAN", "starting_structure": "a calculated one from the Open Quantum Materials Database"}, "ground_state": {"method": "r²SCAN", "program": "our DFT code", "energy_above_hull_meV_per_atom": 15, "magnetic_order": "antiferromagnetic"}, "notes_on_the_results": {"notes": ["Within 1.5 eV of the Fermi level the density of states, per eV and atom and averaged over about 0.1 eV, is highest (2.12) at −1.35 eV. It stays above half of that from −2.63 to −0.88 eV, which reaches beyond those 1.5 eV. Within 1.5 eV of the Fermi level it is lowest (0.26) at the Fermi level.", "The remaining notes are on the crystal's structure and ground state.", "In its magnetic order, a distortion strains the crystal by up to 2.2%, which is averaged out in the structure that is given."]}, "run_times": {"this_property": ["Our DFT code, r²SCAN single point with density of states (8 atoms, 486 k-points, 3,072-point k-mesh for the density of states, spin-polarised): 61 s on 16 vCPUs (AMD EPYC)."]}}